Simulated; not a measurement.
{"formula": "TmAgGe", "space_group": "P-62m", "property": "electric field gradients and quadrupole couplings", "method": {"name": "r²SCAN", "program": "our DFT code", "known_error": "In our tests on 74 crystals, 83 quadrupole couplings of various elements lay typically 10% from the measured ones, and within 25% four times in five, though small ones can be far off."}, "notes": ["The gradients are for atoms at rest. Vzz is the tensor's principal value of largest size. A coupling is the size of eQVzz/h, for the isotope's tabulated quadrupole moment Q (Stone, IAEA, INDC(NDS)-0833, 2021). A site's number counts its element's sites in the structure's order.", "In our tests on five metals of lanthanides with 4f in the core, each relaxed in both codes, our DFT code's and VASP's gradients at atoms other than the lanthanide and Pt differed by up to a quarter, and small ones and their asymmetries by more.", "Any hyperfine field from the 4f moments of Tm is left out.", "The remaining notes are on the crystal's structure and ground state.", "Tm is calculated as trivalent, with its 4f electrons held in the core, so their moment and levels are left out. Its PAW file is pslibrary's, regenerated with an added f projector that was set by agreement with VASP."], "caution": "Some of these results are doubtful; see the notes after them.", "values": {"sites": {"Tm": {"Vzz_1e21_V_per_m2": null}, "Ag": {"Vzz_1e21_V_per_m2": -1.62, "asymmetry": 0.12}, "Ge1": {"Vzz_1e21_V_per_m2": 4.46, "asymmetry": 0.0, "Vzz_axis": "along c", "isotope": "73Ge", "quadrupole_coupling_size_MHz": 21.1, "highest_NQR_line_MHz": 3.52}, "Ge2": {"Vzz_1e21_V_per_m2": -6.9, "asymmetry": 0.0, "Vzz_axis": "along c", "isotope": "73Ge", "quadrupole_coupling_size_MHz": 32.7, "highest_NQR_line_MHz": 5.45}}}, "structure": {"cell": {"a": 7.056, "c": 4.148}, "sites": [["Tm", "3f", 0.4157, 0, 0], ["Ag", "3g", 0.7477, 0, 0.5], ["Ge", "1a", 0, 0, 0], ["Ge", "2d", "1/3", "2/3", 0.5]], "relaxed_in": "r²SCAN", "starting_structure": "a calculated one from the Materials Project"}, "ground_state": {"method": "r²SCAN", "program": "our DFT code", "energy_above_hull_meV_per_atom": 0, "magnetic_order_without_4f_moments": "none"}, "notes_on_the_results": {"notes": ["In 10²¹ V/m², Vzz comes out as +6.38 (asymmetry 0.61) at Tm. That isn't given as a value, since the 4f electrons are frozen as a round shell, which leaves out their own gradient.", "By Löwdin's projections, Ge1's p orbital along the axis of Vzz holds 1.16 electrons, and the two across it 1.18 each on average; Ge2's p orbital along the axis of Vzz holds 1.19 electrons, and the two across it 1.14 each on average. These counts move charge from anions to cations, so they compare only between sites with like neighbours, and to about 0.03 electron. In our tests an imbalance of under 0.2 electron followed the gradient poorly.", "At Ag, a coarser mesh of k-points may change the gradient by up to a quarter, or by 0.04 × 10²¹ V/m² where it is small.", "The remaining notes are on the crystal's structure and ground state.", "Learned potentials relaxed some other structures of this formula and put them higher, and DFT didn't calculate them, so one may still be lower."]}, "run_times": {"this_property": ["Our DFT code, r²SCAN single point with electric field gradients (9 atoms, 2,880 k-points): 24 s on 16 vCPUs (AMD EPYC).", "Our DFT code, r²SCAN single point with electric field gradients (9 atoms, 1,215 k-points): 44 s on 4 vCPUs (AMD EPYC).", "Our DFT code, r²SCAN single point (9 atoms, 588 k-points): 30 s on 4 vCPUs (AMD EPYC).", "Together these used 11 vCPU-minutes."]}}